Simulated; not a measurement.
{"formula": "Pd7AuP2", "space_group": "I4/mmm", "property": "orbital make-up of the electronic states", "method": {"name": "r²SCAN, with Löwdin's projections of the states", "program": "our DFT code", "known_error": "In our tests on 61 crystals, our DFT code and VASP agreed within 0.05 eV on a centre and 1 point on a share nine times in ten, but another choice of orbitals often changes a share by 10 to 60% of itself, and typically moves a centre by 0.1 eV, or by 0.3 for an early metal's d and 0.7 for a metal's p."}, "notes": ["Our DFT code projects the states on free atoms' orbitals, made orthogonal by Löwdin's method, and our own script averages over energy, so counts and shares are approximate.", "A shell's centre is the mean energy of the middle 80% of its filled states, over all its element's atoms, and its marks are the means around their 10% and 90% points. Its count includes its share of the bonds, so a formally empty shell has one too.", "Energies are from the Fermi level, and states are counted down to −12 eV, or −17 for P 3p. A shell may have gaps between its marks, so its centre is a mean and needn't be a level. Weight in a distant band can pull a mark far out, and the centre too.", "Densities of states are of both spins, and are converged to about 5%, except beside narrow peaks and in dips. Those at the Fermi level are averaged over about 0.1 eV, so beside a steep edge they take in its tail.", "The rest of the states lies in shells that aren't named, such as most elements' outer s, or in no orbital, as between the atoms. Most metals' empty p shells aren't projected on, so their neighbours' counts and shares take in part of that weight.", "These states are calculated without spin–orbit coupling, which would split Au 5d."], "values": {"filled_shells": {"Pd 4d": {"electrons_per_atom": 9.2, "centre_eV": -3.27, "lower_mark_eV": -5.7, "upper_mark_eV": -1.3}, "Au 5d": {"electrons_per_atom": 9.7, "centre_eV": -3.94, "lower_mark_eV": -5.2, "upper_mark_eV": -1.3}, "P 3p": {"electrons_per_atom": 3.4, "centre_eV": -5.65, "lower_mark_eV": -7.2, "upper_mark_eV": -1.3}}, "states_at_the_fermi_level_per_eV_per_atom": 0.52, "mean_states_per_eV_per_atom_in_ranges_from_the_fermi_level": {"−1.5 to 0 eV": 0.8, "−0.3 to 0 eV": 0.4, "0 to 0.3 eV": 0.55, "0 to 1.5 eV": 0.4}, "shares_at_the_fermi_level_percent": {"Pd 4d": 54, "P 3p": 23, "Au 5d": 5, "the rest": 19}, "states_at_the_fermi_level_per_eV_per_atom_of_its_element": {"Pd 4d": 0.39, "Au 5d": 0.24, "P 3p": 0.6}}, "structure": {"cell": {"a": 3.956, "c": 19.579}, "sites": [["Pd", "2a", 0, 0, 0], ["Pd", "4d", 0, 0.5, 0.25], ["Pd", "8g", 0, 0.5, 0.1063], ["Au", "2b", 0, 0, 0.5], ["P", "4e", 0, 0, 0.1721]], "relaxed_in": "r²SCAN", "starting_structure": "a calculated one from the Alexandria database"}, "ground_state": {"method": "r²SCAN", "program": "our DFT code", "energy_above_hull_meV_per_atom": 42, "magnetic_order": "none"}, "notes_on_the_results": {"notes": ["Within 1.5 eV of the Fermi level the density of states, per eV and atom and averaged over about 0.1 eV, is highest (1.50) at −1.40 eV. Within 1.5 eV of the Fermi level it is lowest (0.26) at +1.45 eV."]}, "run_times": {"this_property": ["Our DFT code, r²SCAN single point with density of states (10 atoms, 9×9×9 k-mesh, 17×17×17 k-mesh for the density of states): 33 s on 16 vCPUs (AMD EPYC)."]}}